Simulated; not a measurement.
{"formula": "PdTi4S8", "space_group": "R-3m", "property": "electric field gradients and quadrupole couplings", "method": {"name": "r²SCAN", "program": "dft", "known_error": "In our tests on 74 crystals, 83 quadrupole couplings of various elements lay typically 10% from the measured ones, and within 25% four times in five, though small ones can be far off."}, "notes": ["The gradients are for atoms at rest. Vzz is the tensor's principal value of largest size. A coupling is the size of eQVzz/h, for the isotope's tabulated quadrupole moment Q (Stone, IAEA, INDC(NDS)-0833, 2021). A site's number counts its element's sites in the structure's order."], "caution": "Some of these results are doubtful; see the notes after them.", "structure": {"cell": {"a": 6.872, "c": 18.423}, "sites": [["Pd", "3a", 0, 0, 0], ["Ti", "3b", 0, 0, 0.5], ["Ti", "9d", 0.5, 0, 0.5], ["S", "6c", 0, 0, 0.243], ["S", "18h", 0.1655, 0.8345, 0.0899]], "relaxed_in": "r²SCAN", "starting_structure": "a calculated one from the Alexandria database"}, "values": {"sites": {"Pd": {"Vzz_1e21_V_per_m2": null}, "Ti1": {"Vzz_1e21_V_per_m2": -0.95, "asymmetry": 0.0, "Vzz_axis": "along c", "isotope": "49Ti", "quadrupole_coupling_size_MHz": 5.66, "highest_NQR_line_MHz": 1.21}, "Ti2": {"Vzz_1e21_V_per_m2": -1.87, "asymmetry": 0.04, "Vzz_axis": "along c", "isotope": "49Ti", "quadrupole_coupling_size_MHz": 11.2, "highest_NQR_line_MHz": 2.39}, "S1": {"Vzz_1e21_V_per_m2": -1.41, "asymmetry": 0.0, "isotope": "33S", "quadrupole_coupling_size_MHz": 2.36, "highest_NQR_line_MHz": 1.18}, "S2": {"Vzz_1e21_V_per_m2": 4.36, "asymmetry": 0.27, "isotope": "33S", "quadrupole_coupling_size_MHz": 7.31, "highest_NQR_line_MHz": 3.7}}}, "ground_state": {"method": "r²SCAN", "program": "dft", "energy_above_hull_meV_per_atom": 79, "magnetic_order": "none"}, "notes_on_the_results": {"notes": ["In 10²¹ V/m², Vzz comes out as −8.32 (asymmetry 0.00) at Pd. That isn't given as a value, since it's what is left of large parts that cancel, on which our codes have disagreed.", "At S1 and S2, a coarser mesh of k-points may change the gradient by up to a quarter, or by 0.04 × 10²¹ V/m² where it is small.", "The remaining notes are on the crystal's structure and ground state.", "The crystal lies 79 meV per atom above another structure of this formula, one built by analogy with a form of NiTi₄S₈, in space group C2/m."]}, "run_times": {"this_property": ["r²SCAN single point with electric field gradients (13 atoms, 800 k-points): 13 s on 16 vCPUs (Intel Xeon).", "r²SCAN single point with electric field gradients (13 atoms, 7×7×7 k-mesh): 26 s on 4 vCPUs (Intel Xeon).", "Together these used 5.2 vCPU-minutes."]}}